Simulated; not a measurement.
{"formula": "SrAl2Sb2O7", "space_group": "R32", "property": "electric field gradients and quadrupole couplings", "method": {"name": "r²SCAN", "program": "dft", "known_error": "In our tests on 74 crystals, 83 quadrupole couplings of various elements lay typically 10% from the measured ones, and within 25% four times in five, though small ones can be far off."}, "notes": ["The gradients are for atoms at rest. Vzz is the tensor's principal value of largest size. A coupling is the size of eQVzz/h, for the isotope's tabulated quadrupole moment Q (Stone, IAEA, INDC(NDS)-0833, 2021). A site's number counts its element's sites in the structure's order.", "Spin–orbit coupling is left out, which can move the gradients at and beside Sb. In our tests it moved some heavy elements' by next to nothing, and Bi's in Bi₂Se₃ by over half.", "The remaining notes are on the crystal's structure and ground state.", "The gap in r²SCAN is typically 20 to 30% too narrow, by our tests."], "values": {"sites": {"Sr": {"Vzz_1e21_V_per_m2": -2.74, "asymmetry": 0.0, "isotope": "87Sr", "quadrupole_coupling_size_MHz": 20.2, "highest_NQR_line_MHz": 3.37}, "Al": {"Vzz_1e21_V_per_m2": -0.46, "asymmetry": 0.0, "isotope": "27Al", "quadrupole_coupling_size_MHz": 1.62, "highest_NQR_line_MHz": 0.487}, "Sb": {"Vzz_1e21_V_per_m2": -34.6, "asymmetry": 0.0, "Vzz_axis": "along c", "isotope": "121Sb", "quadrupole_coupling_size_MHz": 454, "highest_NQR_line_MHz": 136}, "O1": {"Vzz_1e21_V_per_m2": 3.28, "asymmetry": 0.0, "isotope": "17O", "quadrupole_coupling_size_MHz": 2.03, "highest_NQR_line_MHz": 0.609}, "O2": {"Vzz_1e21_V_per_m2": 7.02, "asymmetry": 0.57, "isotope": "17O", "quadrupole_coupling_size_MHz": 4.35, "highest_NQR_line_MHz": 1.24}}}, "structure": {"cell": {"a": 5.36, "c": 23.355}, "sites": [["Sr", "3a", 0, 0, 0], ["Al", "6c", 0, 0, 0.4263], ["Sb", "6c", 0, 0, 0.2214], ["O", "3b", 0, 0, 0.5], ["O", "18f", -0.0002, 0.613, 0.0672]], "relaxed_in": "r²SCAN", "starting_structure": "a calculated one, made by putting other elements into a structure from the Materials Project or the Crystallography Open Database and relaxing it with the learned potential PET-OMat"}, "ground_state": {"method": "r²SCAN", "program": "dft", "energy_above_hull_meV_per_atom": 25, "magnetic_order": "none"}, "notes_on_the_results": {"notes": ["By Löwdin's projections, Sb's p orbital along the axis of Vzz holds 0.89 electrons, and the two across it 0.52 each on average. These counts move charge from anions to cations, so they compare only between sites with like neighbours, and to about 0.03 electron. In our tests such counts followed large changes of a gradient, but not always those of about 10%."]}, "run_times": {"this_property": ["r²SCAN single point with electric field gradients (12 atoms, 196 k-points): 10 s on 4 vCPUs (AMD EPYC).", "r²SCAN single point (12 atoms, 196 k-points): 15 s on 4 vCPUs (AMD EPYC).", "Together these used 1.7 vCPU-minutes."]}}